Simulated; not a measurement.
{"formula": "Cu2HfTe2Se", "space_group": "C2/m", "property": "point defect", "of": {"defect": "Nb on Hf's site"}, "method": {"name": "r²SCAN supercell at one k-point, searched from several starting structures in PBEsol, corrected for its size, and set against HSE06's band edges", "program": "VASP 6.6.1, with our DFT code for the band edges and the permittivity, and pydefect 0.10.1 for the correction"}, "notes": ["Charges from +1 to −3 were calculated, in a supercell of 48 atoms whose images lie 10.8 Å apart. There, at one mean-value k-point, away from Γ, VASP relaxed 21 defect structures with PBEsol, and then, with r²SCAN, the best at each charge that the defect held. A relaxation stops, often at its first step in the second functional, once it is predicted to gain under 4 meV more in the first or 8 meV in the second, and that gain is counted. One that runs out of steps may have up to 50 meV left. The size correction (after Kumagai and Oba) uses a static permittivity of 11 to 20 by axis.", "Where Nb has a partly filled d or f shell, its levels are less sure, since r²SCAN misplaces such a shell.", "The remaining notes are on the crystal's structure and ground state.", "r²SCAN puts Cu's and Ag's filled d levels too high, so such a compound's gap is typically 0.6 to 1.1 eV too narrow, and can close."], "caution": "Some of these results are doubtful; see the notes after them.", "values": {"host_band_gap_eV": 0.89, "stable_charges": [1, 0, -1], "transition_levels": [{"charges": "+1/0", "above_valence_band_eV": 0.24, "below_conduction_band_eV": 0.65}, {"charges": "0/-1", "above_valence_band_eV": 0.84, "below_conduction_band_eV": 0.05}], "formation_energy_with_fermi_level_at_valence_band_top_eV": {"+1": 0.98, "0": 1.22, "-1": 2.07, "-2": 3.3}, "formation_energy_with_fermi_level_in_mid_gap_eV": 1.22, "growth_for_these_energies": {"favours_the_defect": "most", "chemical_potentials_from_elements_at_0_K_eV": {"Nb": -1.98, "Hf": -2.68}, "in_equilibrium_with": ["the phases into which the crystal would decompose, in its place", "elemental Cu", "solid Cu₇Te₄ from OQMD", "solid Cu₂HfTe₃ from the Materials Project", "solid Cu₃NbTe₄ from the Materials Project"]}, "unpaired_electrons": {"+1": 0, "0": 1, "-1": 2}, "capture_of_a_carrier": {"charge_before": 1, "captures": "electron", "zero_phonon_line_eV": 0.65, "relaxation_energy_eV": 0.1, "mean_phonon_energy_meV": null, "huang_rhys_factor": null, "classical_barrier_to_nonradiative_capture_eV": null, "emission_peak_if_radiative_eV": 0.55, "emission_width_at_300_K_eV": 0.17}}, "structure": {"cell": {"a": 19.885, "b": 4.021, "c": 7.238, "beta": 98.39}, "sites": [["Cu", "4i", 0.0451, 0, 0.1569], ["Cu", "4i", 0.287, 0, 0.5761], ["Hf", "4i", 0.3579, 0, 0.9488], ["Te", "4i", 0.2498, 0, 0.2166], ["Te", "4i", 0.419, 0, 0.6294], ["Se", "4i", 0.083, 0, 0.854]], "relaxed_in": "r²SCAN", "starting_structure": "a calculated one from the Open Quantum Materials Database"}, "ground_state": {"method": "r²SCAN", "program": "our DFT code", "energy_above_hull_meV_per_atom": 14, "magnetic_order": "none"}, "notes_on_the_results": {"notes": ["Aligned by the mean electrostatic potential, HSE06's valence-band top lies 0.31 eV below r²SCAN's, and its conduction-band bottom 0.09 eV above r²SCAN's, whose gap is 0.49 eV with the supercell's settings. These values leave out spin–orbit coupling, which narrows the ground state's gap by 0.09 eV. Unless it is said below, a deep level stays put while those edges move, so its depth changes by that edge's shift.", "At a charge of +1, it has 2 Se at 2.57 Å, 4 Te at 2.67 to 3.09 Å and 3 Cu at 2.86 to 2.92 Å, where Hf had 2 Se at 2.64 Å, 4 Te at 2.76 to 3.10 Å and 3 Cu at 2.86 to 2.96 Å. At a charge of 0, with one unpaired electron and 85% of the atoms' spin on one Nb, it has 2 Se at 2.66 Å, 4 Te at 2.70 to 3.09 Å and 3 Cu at 2.85 to 2.96 Å, where Hf had 2 Se at 2.64 Å, 4 Te at 2.76 to 3.10 Å and 3 Cu at 2.86 to 2.96 Å. At a charge of −1, with two unpaired electrons and 84% of the atoms' spin on one Nb, it has 2 Se at 2.66 to 2.75 Å, 4 Te at 2.81 to 3.04 Å and 3 Cu at 2.86 to 3.06 Å, where Hf had 2 Se at 2.64 Å, 4 Te at 2.76 to 3.10 Å and 3 Cu at 2.86 to 2.96 Å.", "These energies put the crystal 14 meV per atom above its competing phases of other formulas, which is within the functional's error, so it is taken as level with them, which narrows the chemical potentials' range or fixes them.", "At a charge of +1 the defect can capture an electron from the conduction-band bottom, which frees 0.65 eV. The atoms then move, by 1.6 amu^½ Å in mass-weighted distance, and give 0.10 eV to phonons, so the emission peaks at 0.55 eV. Of that relaxation, 0.03 eV is the correction for the cell's size, mostly for the ions' polarisation beyond it. The motion and its forces are only those within the cell. They relax too little within the cell for the phonons' energy to be told from noise, but by a classical estimate the band is 0.17 eV wide at half its height at 300 K. As it came, that energy is 22 meV, for a Huang–Rhys factor of 4.6, which is only for information. The two states' parabolas cross 0.77 eV up, which is the classical barrier to capture without light. Any error in HSE06's gap passes into these energies. With so little relaxation the barrier can't be told from noise either. In our tests in GaN, this method's emission peaks were 0.15 to 0.9 eV too low.", "With the Fermi level at the valence-band top, the formation energy is 5.46 eV at a charge of −3. By these runs that charge is never stable, and in a larger cell the defect may not keep it.", "At a charge of −2, where it isn't stable, the last carriers may be the band's own, which only so small a cell holds near the defect. The level (+1/0) lies inside r²SCAN's own valence band, and would leave the gap if it moved with that edge to HSE06's. The level (0/−1) lies inside r²SCAN's own conduction band, and would leave the gap if it moved with that edge to HSE06's. The level (0/−1) lies so near the conduction-band bottom that the charge −1 may not be stable. Each charge's spin was chosen at a k-point that splits degenerate levels, and in PBEsol unless another came close there, so a higher one may be the true one. Only the nearest neighbours are listed, so longer bonds may be left out."], "on_the_method": {"known_error": "Twenty donors' levels were 0.15 eV from measured ones on average, but the seven deeper than 0.1 eV were 0.4 off and the worst 1.4; formation energies were 0.5 eV off for Schottky and Frenkel pairs, nearly all in halides, and a like calculation of neutral oxygen vacancies was 0.8 eV off."}}, "run_times": {"this_property": ["Our DFT code, r²SCAN single point (12 atoms, 36 k-points): 14 s on 4 vCPUs (AMD EPYC).", "Our DFT code, HSE06 single point with band energies (12 atoms, 64 k-points, bands at 4 k-points): 6.8 min on 16 vCPUs (AMD EPYC).", "Our DFT code, HSE06 single point (12 atoms, 64 k-points): 3.2 min on 16 vCPUs (AMD EPYC).", "Our DFT code, r²SCAN single point with band energies (12 atoms, 80 k-points, bands at 4 k-points): 19 s on 4 vCPUs (AMD EPYC).", "Our DFT code, r²SCAN DFPT Γ-point phonons, permittivity and Born charges with their ground state (12 atoms, 135 k-points, 375-point k-mesh for the density and further k-points of its own for the field's response): 5.8 min on 16 vCPUs (AMD EPYC).", "pydefect, finite-size charge corrections, 30 runs: 2 to 4 s each on 4 vCPUs (Intel Xeon), summing to 65 s.", "Its runs, timed or not, include those on the perfect crystal, and any on an element, but not those behind its hull of competing phases."]}}